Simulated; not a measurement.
{"formula": "RbCr5O8", "space_group": "C2/m", "property": "relaxed structure and formation energy", "method": {"name": "r²SCAN+U (U = 1 eV on Cr)", "program": "dft", "known_error": "On oxides and halides with a U in our tests, it missed measured formation enthalpies by 0.03 eV per atom and volumes by 1% on average. Its competing phases and elements may have used any of our builds. Put on one zero, their energies agreed within 0.13 meV per atom in nine of ten, but about one magnetic run in fifty ended in another state."}, "notes": ["A learned potential took the relaxation's first steps, and DFT finished it. No distortion of lower symmetry was looked for, except any that an order of spins or orbitals brings, so the crystal may be unstable against one.", "The hull is built from a list of measured and predicted phases of these elements, in the same method. Most of those were relaxed by a learned potential and then loosely by DFT, which in a few left the potential's cell as it was.", "The energies of the metals with a U, and of O₂, F₂ and Cl₂, each have a shift that is fitted to measured formation enthalpies.", "A label such as Cr1 counts that element's sites, in the structure's order.", "The formation energy is relative to bcc Rb, Cr's fitted energy and O₂'s fitted energy.", "Our list of phases has no other structure of this formula, so none was compared.", "Its gap is called direct or indirect in the zone of the magnetic cell, which is twice as large as the crystal's primitive cell and folds its bands.", "In our tests on oxides, the gap in r²SCAN with a U missed measured ones by 0.5 eV on average, and was about as often too wide as too narrow.", "r²SCAN+U can choose the wrong magnetic order, or give one to a crystal that really has none."], "structure": {"cell": {"a": 14.899, "b": 2.977, "c": 7.431, "beta": 106.01}, "sites": [["Rb", "2a", 0, 0, 0], ["Cr", "2d", 0, 0.5, 0.5], ["Cr", "4i", 0.1595, 0, 0.4655], ["Cr", "4i", 0.2044, 0, 0.8324], ["O", "4i", 0.0789, 0, 0.6353], ["O", "4i", 0.2656, 0, 0.3493], ["O", "4i", 0.324, 0, 0.0258], ["O", "4i", 0.4127, 0, 0.6626]], "relaxed_in": "r²SCAN+U (U = 1 eV on Cr)", "before_relaxation": {"source": "a calculated one from the Open Quantum Materials Database", "space_group": "C2/m", "cell": {"a": 15.131, "b": 3.003, "c": 7.49, "beta": 106.22}, "sites": [["Rb", "2a", 0, 0, 0], ["Cr", "2d", 0, 0.5, 0.5], ["Cr", "4i", 0.1585, 0, 0.4571], ["Cr", "4i", 0.2038, 0, 0.8327], ["O", "4i", 0.0803, 0, 0.6316], ["O", "4i", 0.2665, 0, 0.3509], ["O", "4i", 0.325, 0, 0.0241], ["O", "4i", 0.416, 0, 0.6687]]}}, "values": {"formation_energy_eV_per_atom": -2.29, "energy_above_hull_meV_per_atom": 11, "band_gap_eV": 2.69, "gap_is_direct": false, "least_direct_gap_eV": 2.87, "density_g_per_cm3": 4.96, "volume_Å3_per_atom": 11.32, "magnetic_order": "antiferromagnetic", "kind_of_order_is_decided_in_this_method": true, "net_moment_μB_per_formula_unit": 0.0, "dimensions_of_bonding": 3, "is_polar": false, "nearest_neighbours_Å": {"Cr–O": 1.93, "Rb–O": 2.9}, "neighbours": {"Rb": "10 O (4 at 2.90, 4 at 3.07 and 2 at 3.24 Å) and 2 Rb at 2.98 Å", "Cr1": "6 O (4 at 1.99 and 2 at 2.00 Å) [CrO₆ octahedron, angles 83 to 97°]", "Cr2 and Cr3": "6 O at 1.93 to 2.14 Å and 1 Cr at 2.62 Å [CrO₆ octahedron, uneven bonds, angles 82 to 101°]", "O1": "4 Cr (1 at 1.97, 2 at 1.99 and 1 at 2.03 Å) and 1 Rb at 3.24 Å", "O2": "5 Cr (1 at 2.00, 2 at 2.12 and 2 at 2.14 Å)", "O3 and O4": "3 Cr at 1.93 to 2.00 Å and 2 Rb at 2.90 to 3.07 Å"}, "shortest_distances_of_other_pairs_Å": {"Rb–Cr": 3.59}, "lowest_mixture_of_other_formulas": [{"formula": "RbCr3O5", "space_group": "C2/m", "share_of_atoms": 0.643, "formation_energy_eV_per_atom": -2.261, "structure_is_by_analogy": true}, {"formula": "Cr2O3", "space_group": "R-3c", "share_of_atoms": 0.357, "formation_energy_eV_per_atom": -2.375, "structure_is_from": "the Materials Project"}], "energy_above_that_mixture_meV_per_atom": 11}, "notes_on_the_results": {"notes": ["Through its 6 O, Cr1 shares edges with 6 Cr, and corners with 4 Cr (Cr–O–Cr 131°). Through its 6 O, Cr2 shares a face with 1 Cr, edges with 6 Cr, and corners with 4 Cr (Cr–O–Cr 127 to 137°). Through its 6 O, Cr3 shares a face with 1 Cr, edges with 4 Cr, and corners with 6 Cr (Cr–O–Cr 127 to 137°). That count leaves out Rb.", "The relaxed crystal is itself among the listed phases, one from OQMD.", "Occupations of the d shells' natural orbitals, out of 1 for each spin, with U = 1 eV on Cr: Cr1, majority 0.98 × 3, 0.32, 0.30 and minority 0.24 × 2, 0.10, 0.09, 0.08; Cr2, majority 0.98 × 2, 0.97, 0.32, 0.31 and minority 0.24 × 2, 0.11, 0.10 × 2; Cr3, majority 0.98 × 2, 0.97, 0.33, 0.32 and minority 0.24, 0.22, 0.11, 0.09, 0.08."]}, "run_times": {"relaxation_and_ground_state": ["The learned potential PET-OMat, first guess at the structure, which DFT may not use (14 atoms): 8 s on 4 vCPUs (Intel Xeon).", "r²SCAN+U single point, 14 runs (14 atoms): from 11 s (60 k-points, light settings) to 34 s (60 k-points, spin-polarised, light settings) on 4 vCPUs (Intel Xeon), summing to 5.3 min.", "r²SCAN+U single point, 23 runs (spin-polarised): from 4 s (28 atoms, 30 k-points, light settings) to 46 s (28 atoms, 196 k-points) on 16 vCPUs, summing to 4.0 min.", "r²SCAN+U relaxation, 5 runs (spin-polarised): from 6 s (14 atoms, 60 k-points, 6 steps) to 27 s (28 atoms, 48 k-points, 6 steps) on 16 vCPUs, summing to 78 s.", "r²SCAN+U single point with band energies, 2 runs (28 atoms, 196 k-points, spin-polarised): 43 s (bands at 37 k-points) and 55 s (bands at 83 k-points) on 16 vCPUs (Intel Xeon).", "Together these used 2.2 vCPU-hours."]}}